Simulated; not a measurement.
{"formula": "Ag3Au4Sn2", "space_group": "P-1", "property": "electric field gradients and quadrupole couplings", "method": {"name": "r²SCAN", "program": "dft", "known_error": "These runs use's own PAW data, which differ from the ground state's."}, "notes": ["The gradients are for atoms at rest. Vzz is the tensor's principal value of largest size. A coupling is the size of eQVzz/h, for the isotope's tabulated quadrupole moment Q (Stone, IAEA, INDC(NDS)-0833, 2021). A site's number counts its element's sites in the structure's order.", "Spin–orbit coupling is left out, which can move the gradients at and beside Au and Sn. In our tests it moved some heavy elements' by next to nothing, and Bi's in Bi₂Se₃ by over half.", "The remaining notes are on the crystal's structure and ground state.", "The crystal's structure is within 0.1 Å of space group C2/m."], "caution": "Some of these results are doubtful; see the notes after them.", "structure": {"cell": {"a": 4.383, "b": 4.979, "c": 8.835, "alpha": 79.26, "beta": 89.74, "gamma": 63.97}, "sites": [["Ag", "1a", 0, 0, 0], ["Ag", "2i", 0.3368, 0.3266, 0.4466], ["Au", "2i", 0.0076, 0.9866, 0.3398], ["Au", "2i", 0.3377, 0.3257, 0.1119], ["Sn", "2i", 0.3299, 0.3396, 0.78]], "relaxed_in": "r²SCAN", "starting_structure": "a calculated one from the Alexandria database"}, "values": {"sites": {"Ag1": {"Vzz_1e21_V_per_m2": 1.63, "asymmetry": 0.69}, "Ag2": {"Vzz_1e21_V_per_m2": 1.61, "asymmetry": 0.37}, "Au1": {"Vzz_1e21_V_per_m2": -6.08, "asymmetry": 0.75, "Vzz_axis": "at 18° to its shortest bond (to Au)", "isotope": "197Au", "quadrupole_coupling_size_MHz": 80.4, "highest_NQR_line_MHz": 43.8}, "Au2": {"Vzz_1e21_V_per_m2": 4.2, "asymmetry": 0.4, "Vzz_axis": "at 50° to its shortest bond (to Ag)", "isotope": "197Au", "quadrupole_coupling_size_MHz": 55.6, "highest_NQR_line_MHz": 28.5}, "Sn": {"Vzz_1e21_V_per_m2": 3.51, "asymmetry": 0.22}}}, "ground_state": {"method": "r²SCAN", "program": "dft", "energy_above_hull_meV_per_atom": 63, "magnetic_order": "none"}, "notes_on_the_results": {"notes": ["By Löwdin's projections in the DFT code, Au1's d orbitals hold 9.75 electrons, and dxy + dx²−y² − (dxz + dyz)/2 − dz² is −0.02, with z along the axis of Vzz; Au2's d orbitals hold 9.73 electrons, and dxy + dx²−y² − (dxz + dyz)/2 − dz² is +0.02, with z along the axis of Vzz. These counts move charge from anions to cations, so they compare only between sites with like neighbours, and to about 0.03 electron. A positive imbalance makes Vzz more positive, but uneven p orbitals, which aren't counted, often outweigh it.", "The gradient at Au1 and Au2 is less sure than the known error says. Those of linear gold(I) were 11 to 38% too small, and those of square-planar gold(III) up to 1.9 mm/s off, most of all where the measured one is near zero.", "At Ag1, Ag2 and Sn, a coarser mesh of k-points may change the gradient by up to a quarter, or by 0.04 × 10²¹ V/m² where it is small."]}, "run_times": {"this_property": ["r²SCAN single point with electric field gradients (9 atoms, 2,720 k-points): 2.1 min on 16 vCPUs (Intel Xeon).", "r²SCAN single point with electric field gradients on a coarser k-mesh as a check (9 atoms, 1,248 k-points): 58 s on 16 vCPUs (Intel Xeon).", "r²SCAN single point (9 atoms, 550 k-points): 31 s on 16 vCPUs (AMD EPYC).", "Together these used 57 vCPU-minutes."]}}